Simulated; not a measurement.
{"step": "CHNH2* → CHNH* + H*", "face": "Ru(10-11)", "about": "Part of a network of reactions for the thermal atomic layer deposition of Ru on itself. The slab was cut from the crystal at rev-vdW-DF2's lattice (a = 2.711, c = 4.276 Å), and is 6.5 Å thick, with its lowest 50% of atoms held. In rev-vdW-DF2 its surface energy is 10% above that of the lowest face that was tried, (0001). In rev-vdW-DF2's tests of this slab with Cl, CO and an adatom, a finer k-mesh than the energies' moved an energy of adsorption by up to 0.02 eV (1.0%), a wider cell (where the site was the same) by 0.008 eV (0.4%), and more held layers by 0.09 eV (4.8%), where the percentages are of those energies' mean size.", "method": "Plane-wave PAW DFT in our DFT code. rev-vdW-DF2 made the structures and vibrations, from starts that learned potentials proposed, and r²SCAN+rVV10, optB88-vdW and RPBE are single points on those structures. optB88-vdW is close kin to rev-vdW-DF2, so their agreement shows little, and RPBE has no dispersion, so it binds large fragments too weakly. A star marks what is adsorbed. Each fragment is alone in its cell on a clean face, where a film that grows is crowded and rough. Energies are electronic, with no zero-point energy unless they say so. The slab is Ru56, with its lowest 28 atoms held, in a cell of 0.93 nm² by 22.5 Å, with a dipole correction. Its k-mesh is 2×2 shifted for structures and 3×3 for energies, which are extrapolated from a Gaussian smearing of 0.2 eV. Each energy had a search for lower electronic states. rev-vdW-DF2's also tested for a magnet, and the other methods have spin only where it found one. Wavenumbers are with the slab held still, so by the reduced mass the stretch of a bond to one of its atoms is too low, by up to about half where that atom is much the lighter. Reactants and products are each at their lowest found, and apart, from runs that aren't among those timed here. Atoms count as bonded within 1.22 times the sum of their covalent radii plus 0.1 Å, and hollows of different stacking aren't told apart.", "search": "The learned potential PET-MAD began 18 scans and 40 guesses with the bonds half made, and refined the lowest, which it also tried at 24 other places. Another learned potential climbed from 32 copies of the lowest tops. DFT tried 4 of the lowest paths, and a lower one may exist. Moves between sites and conformers are taken to be faster than the step. One calculator jumped between all these structures, which is the likely cause of any warning on its trajectory's energy.", "known_errors": ["Against 15 barriers of small molecules on Ru, Rh, Ir and NiAl, derived from measurements (three are those of functionals that match molecular beams, one of them RPBE), the mean absolute error was 0.41 eV (46% of the mean size) in rev-vdW-DF2, 0.50 (55%) in r²SCAN+rVV10, 0.35 (39%) in optB88-vdW and 0.16 (18%) in RPBE. On average rev-vdW-DF2 put the 7 from the gas 0.56 eV (77%) too low, the 5 splittings on the surface 0.29 eV (31%) too low and the 3 recombinations 0.28 eV (22%) too high. In rev-vdW-DF2, 29 differences between them of over 0.2 eV (0.87 on average) were 58% off, and 86% had the right sign. So rev-vdW-DF2 missed our pass mark (0.2 eV and 25%, with differences under 50% off and 85% right in sign). RPBE met it. Trends between faces are barely tested. No measured case had a halogen, a precursor or a large ligand, or was on Mo or a silicide.", "A random 162 steps were searched again on PET-MAD alone, about three times as hard and from another seed. In rev-vdW-DF2 its top was over 0.1 eV lower (about 14% of a typical barrier) in 24, and that much higher in 11. Only 10 of the lower ones were converged saddles that lead to the products, and those were at most 0.5 eV lower.", "As a test of the program alone, VASP made r²SCAN+rVV10 single points on the same structures for 1099 steps of smaller fragments without spin. Its barriers differed from our DFT code's by a mean 0.004 eV (0.6% of their mean size), and by at most 0.03."], "outcome": "The top is a saddle that was converged on DFT's forces, with a negative curvature along its mode. DFT relaxations from its two sides gave the structures before and after it. Those could stop at 0.05 eV/Å, so either may be a shelf and no true minimum.", "top_above_the_reactants_eV": {"rev-vdW-DF2": 0.67, "r²SCAN+rVV10": 0.68, "optB88-vdW": 0.72, "RPBE": 0.82, "range": "0.15 eV, 21% of their mean size (0.05 eV without RPBE)"}, "reaction_energy_eV": {"rev-vdW-DF2": -0.77, "r²SCAN+rVV10": -0.85, "optB88-vdW": -0.73, "RPBE": -0.62, "range": "0.23 eV, 31% of their mean size (0.12 eV without RPBE)", "signs": "agree"}, "rates": {"about": "By transition-state theory, at kT/h over the highest in free energy of the top and the two sides, with no tunnelling, diffusion or count of equivalent paths. Where two fragments meet, a constant is per site, and is to be multiplied by both coverages. The adsorbate's atoms vibrate harmonically on a rigid slab, with imaginary modes and those under 50 cm⁻¹ raised to that, which understates the entropy of what is loosely bound.", "°C": [200, 300, 400], "forward": {"rev-vdW-DF2_zero_point_change_to_the_top_eV": -0.18, "rev-vdW-DF2_prefactor_over_the_top_at_300_°C_per_s": "6.2e+12", "log10_rate_constant_per_s": {"rev-vdW-DF2": [7.4, 8.4, 9.1], "r²SCAN+rVV10": [7.3, 8.3, 9.0], "optB88-vdW": [7.0, 8.0, 8.8], "RPBE": [5.8, 7.1, 8.0], "range": [1.6, 1.3, 1.1], "range_without_RPBE": [0.4, 0.4, 0.3]}}, "backward": {"rev-vdW-DF2_zero_point_change_to_the_top_eV": -0.01, "rev-vdW-DF2_prefactor_over_the_top_at_300_°C_per_s": "1.0e+13", "log10_rate_constant_per_s": {"rev-vdW-DF2": [-2.3, 0.4, 2.3], "r²SCAN+rVV10": [-3.2, -0.4, 1.7], "optB88-vdW": [-2.4, 0.4, 2.3], "RPBE": [-2.2, 0.5, 2.4], "range": [1.0, 0.9, 0.7], "range_without_RPBE": [0.9, 0.8, 0.6]}}}, "in_rev-vdW-DF2": {"apart": {"CHNH2*": "C to 2 Ru; N to 1 Ru", "CHNH*": "C to 2 Ru; N to 2 Ru", "H*": "H to 3 Ru"}, "along_the_path": {"before": {"eV_against_the_top_on_the_structures_mesh": -0.43, "parting_N3–H5_Å": 1.03, "bonded": "C to 2 Ru; N to 1 Ru"}, "top": {"eV_against_the_top_on_the_structures_mesh": 0.0, "parting_N3–H5_Å": 1.36, "bonded": "C to 2 Ru; N to 2 Ru; H to 1 Ru"}, "after": {"eV_against_the_top_on_the_structures_mesh": -1.38, "parting_N3–H5_Å": 2.72, "bonded": "C to 2 Ru; N to 2 Ru; H to 3 Ru"}}, "at_the_top": {"bonds_to_the_slab_Å": {"C1–Ru(s)": [2.08, 2.08], "N3–Ru(s)": [2.13, 2.23], "H5–Ru(s)": [1.73]}, "own_bonds_Å": {"C1–H2": 1.1, "C1–N3": 1.44, "N3–H4": 1.03}, "bader_charge_e": -0.45, "bader_charges_e": {"C1": -0.01, "H2": 0.05, "N3": -1.0, "H4": 0.39, "H5": 0.12}, "work_function_eV": {"clean": 5.2, "with_it": 4.51}, "d_band_centre_of_the_bonded_atoms_when_clean_eV": -1.38, "largest_move_of_a_slab_atom_Å": 0.09, "wavenumbers_cm-1": "1123i 241 297 365 434 521 634 721 864 984 1121 1230 1693 2938 3306", "structure_Å": "C1 0.00 0.00 1.38; H2 0.08 -0.52 2.34; N3 -0.04 1.43 1.49; H4 -0.25 1.81 2.42; H5 1.20 1.98 1.46; Ru(s) 1.17 -0.67 -0.20; Ru(s) -1.48 -0.72 0.09; Ru(s) 1.19 2.03 -0.27; Ru(s) -1.52 2.04 0.08"}}, "run_times": ["a search for a fragment's poses with the learned potential PET-MAD (61 atoms): 93 s on 16 vCPUs (AMD EPYC).", "a search for a step's saddles with the learned potential PET-MAD (61 atoms): 496 s on 16 vCPUs (AMD EPYC).", "rev-vdW-DF2 search for a saddle and its ends in our DFT code, with the learned potential PET-MAD choosing the steps, 2 runs (61 atoms): 767 to 1,369 s each on 16 vCPUs (Intel Xeon).", "rev-vdW-DF2 relaxation of a slab in our DFT code (56 atoms): 27 s on 16 vCPUs (AMD EPYC).", "rev-vdW-DF2 single point on a slab in our DFT code, with a search for lower electronic states, 3 runs (56 to 61 atoms): 19 to 283 s each on 16 vCPUs (AMD EPYC, Intel Xeon).", "r²SCAN+rVV10 single point on a slab in our DFT code, with a search for lower electronic states, 2 runs (56 to 61 atoms): 112 to 134 s each on 16 vCPUs (AMD EPYC, Intel Xeon).", "optB88-vdW single point on a slab in our DFT code, with a search for lower electronic states, 2 runs (56 to 61 atoms): 45 to 49 s each on 16 vCPUs (AMD EPYC).", "RPBE single point on a slab in our DFT code, with a search for lower electronic states, 2 runs (56 to 61 atoms): 31 to 65 s each on 16 vCPUs (AMD EPYC, Intel Xeon).", "searches for saddles and their ends with a learned potential, and not DFT (61 atoms): 14 s on one shared H100.", "rev-vdW-DF2 force constants of an adsorbate by finite differences in our DFT code (61 atoms): 684 s on 16 vCPUs (Intel Xeon)."]}